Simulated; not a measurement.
{"formula": "Sr3Mg2Zn7", "space_group": "R-3m", "property": "relaxed structure and formation energy", "method": {"name": "r²SCAN", "program": "dft", "known_error": "On alloys and other crystals with few anions or none in our tests, it missed measured formation enthalpies by 0.05 eV per atom and volumes by 1.5% on average. Its competing phases and elements may have used any of our builds. Put on one zero, their energies agreed within 0.13 meV per atom in nine of ten, but about one magnetic run in fifty ended in another state."}, "notes": ["A learned potential took the relaxation's first steps, and DFT finished it. No distortion of lower symmetry was looked for, except any that an order of spins or orbitals brings, so the crystal may be unstable against one.", "The hull is built from a list of measured and predicted phases of these elements, in the same method. Most of those were relaxed by a learned potential and then loosely by DFT, which in a few left the potential's cell as it was.", "The states at the Fermi level are averaged over about 0.1 eV.", "A label such as Sr1 counts that element's sites, in the structure's order.", "The formation energy is relative to fcc Sr (ferromagnetic in r²SCAN, unlike the real metal; the moments lower that metal by about 8 meV per Sr atom), hcp Mg and hcp Zn.", "Our list of phases has no other structure of this formula, so none was compared."], "structure": {"cell": {"a": 5.796, "c": 26.853}, "sites": [["Sr", "3a", 0, 0, 0], ["Sr", "6c", 0, 0, 0.1412], ["Mg", "6c", 0, 0, 0.3327], ["Zn", "3b", 0, 0, 0.5], ["Zn", "18h", 0.1676, 0.8324, 0.2491]], "relaxed_in": "r²SCAN", "before_relaxation": {"source": "a calculated one from the Alexandria database", "space_group": "R-3m", "cell": {"a": 5.864, "c": 27.151}, "sites": [["Sr", "3a", 0, 0, 0], ["Sr", "6c", 0, 0, 0.1413], ["Mg", "6c", 0, 0, 0.3334], ["Zn", "3b", 0, 0, 0.5], ["Zn", "18h", 0.1654, 0.8346, 0.2489]]}}, "values": {"formation_energy_eV_per_atom": -0.177, "energy_above_hull_meV_per_atom": 43, "cohesive_energy_eV_per_atom": 1.77, "band_gap_eV": 0.0, "states_at_fermi_level_per_eV_per_atom": 0.44, "unenhanced_sommerfeld_coefficient_mJ_per_K2_per_mol_of_atoms": 1.03, "density_g_per_cm3": 4.9, "volume_Å3_per_atom": 21.7, "magnetic_order": "none", "dimensions_of_bonding": 3, "is_polar": false, "nearest_neighbours_Å": {"Zn–Zn": 2.77, "Mg–Zn": 2.81, "Sr–Zn": 3.28, "Sr–Mg": 3.35}, "neighbours": {"Sr1": "6 Mg at 3.35 Å, 12 Zn at 3.68 Å and 2 Sr at 3.79 Å", "Sr2": "12 Zn (6 at 3.28, 3 at 3.35 and 3 at 3.42 Å) and 4 Sr (3 at 3.61 and 1 at 3.79 Å)", "Mg": "6 Zn (3 at 2.81 and 3 at 2.82 Å), 3 Sr at 3.35 Å and 3 Mg at 3.35 Å", "Zn1": "6 Zn at 2.77 Å and 6 Sr at 3.42 Å [icosahedron]", "Zn2": "5 Zn (1 at 2.77, 2 at 2.88 and 2 at 2.91 Å), 2 Mg at 2.81 and 2.82 Å and 5 Sr (2 at 3.28, 1 at 3.35 and 2 at 3.68 Å) [icosahedron]"}, "lowest_mixture_of_other_formulas": [{"formula": "SrZn2", "space_group": "Imma", "share_of_atoms": 0.429, "formation_energy_eV_per_atom": -0.246, "structure_is_from": "the Materials Project"}, {"formula": "SrMgZn5", "space_group": "Pnma", "share_of_atoms": 0.333, "formation_energy_eV_per_atom": -0.232, "structure_is_by_analogy": true}, {"formula": "SrMg2Zn", "space_group": "Cmcm", "share_of_atoms": 0.238, "formation_energy_eV_per_atom": -0.156, "structure_is_from": "Alexandria"}], "energy_above_that_mixture_meV_per_atom": 43}, "notes_on_the_results": {"notes": ["No lower state came from starting with parallel spins."]}, "run_times": {"relaxation_and_ground_state": ["The learned potential PET-MAD, first guess at the structure, which DFT may not use (12 atoms): 11 s on 4 vCPUs (AMD EPYC).", "r²SCAN single point, 5 runs (12 atoms): from 11 s (196 k-points, light settings) to 24 s (392 k-points) on 4 vCPUs (AMD EPYC), summing to 92 s.", "r²SCAN relaxation, 2 runs (12 atoms, 5 steps): 9 s (196 k-points) and 9 s (392 k-points) on 16 vCPUs (AMD EPYC).", "r²SCAN single point with band energies (12 atoms, 196 k-points, bands at 98 k-points): 12 s on 16 vCPUs (AMD EPYC).", "Together these used 15 vCPU-minutes."]}}